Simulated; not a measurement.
{"material": "amorphous In₂₀Ge₁₄Se₅₀S₁₆", "nominal_atomic_percent": {"Ge": 14.0, "In": 20.0, "S": 16.0, "Se": 50.0}, "how_its_cells_were_made": "A learned potential (a NEP) cooled 6 melts of about 100 atoms (starting temperature 1200 K) at 0.7 K/ps, under 0.3 GPa, and another, PET-MAD, annealed them. VASP, in r²SCAN+rVV10 without spin, then relaxed each glass's atoms and volume at 0 K. The melts were cooled under a load, which was chosen to bring six trial glasses near their measured densities. So fast a quench leaves more disorder than a real glass has, and the composition may really crystallise or unmix.", "cell": "Number 2 of 6. One cell's values scatter about the glass's.", "atoms_in_the_cell": {"Ge": 14, "In": 20, "S": 16, "Se": 50}, "structure": {"method": "A learned potential's quench, last relaxed in r²SCAN+rVV10 by our DFT code.", "cubic_cell_side_angstrom": 14.355, "positions_angstrom": {"Ge": [[5.47, 7.11, 3.07], [13.31, 12.01, 12.93], [10.65, 11.28, 3.62], [5.0, 4.49, 4.63], [9.93, 5.61, 7.69], [4.55, 8.26, 14.16], [7.15, 12.33, 11.17], [4.07, 10.14, 2.71], [5.02, 5.81, 11.32], [10.75, 10.96, 0.8], [1.65, 2.73, 11.59], [12.75, 1.05, 12.18], [14.17, 0.85, 5.83], [10.71, 3.41, 14.17]], "In": [[12.54, 8.61, 13.6], [0.63, 8.37, 8.41], [12.95, 3.97, 4.4], [12.5, 8.03, 5.3], [1.18, 6.21, 4.88], [2.61, 2.65, 5.9], [8.57, 1.04, 9.34], [1.43, 9.71, 5.36], [3.03, 13.16, 5.79], [0.35, 0.51, 8.97], [1.34, 7.38, 11.64], [9.32, 9.66, 6.78], [9.46, 2.12, 5.99], [5.09, 12.0, 14.03], [7.08, 7.86, 9.73], [5.42, 11.38, 7.65], [5.74, 0.93, 6.12], [8.78, 4.58, 10.86], [12.3, 6.16, 11.05], [1.99, 0.2, 13.44]], "S": [[9.16, 11.88, 2.05], [14.2, 13.37, 7.07], [12.46, 5.06, 2.23], [6.87, 13.39, 13.08], [2.95, 8.8, 1.25], [7.32, 2.2, 7.43], [1.21, 3.87, 4.1], [7.88, 5.63, 8.6], [12.43, 11.23, 2.29], [13.75, 2.91, 11.43], [8.0, 2.02, 2.16], [4.95, 8.89, 4.33], [0.13, 6.25, 9.66], [13.28, 5.76, 6.12], [8.91, 13.02, 10.08], [13.78, 14.15, 13.79]], "Se": [[4.18, 4.58, 6.78], [0.05, 10.37, 14.12], [10.78, 1.23, 8.02], [9.95, 4.67, 5.54], [12.52, 13.95, 10.25], [2.57, 4.24, 10.06], [6.84, 9.14, 7.37], [3.61, 5.66, 2.99], [1.61, 0.49, 4.29], [12.85, 3.39, 0.84], [8.92, 3.84, 1.37], [6.46, 7.46, 0.94], [7.57, 2.39, 11.35], [5.77, 12.78, 5.41], [9.54, 9.32, 10.3], [13.91, 6.43, 13.3], [5.95, 11.24, 1.97], [4.51, 7.28, 9.59], [10.95, 12.05, 13.04], [7.59, 9.91, 11.73], [9.81, 12.14, 7.22], [3.41, 6.31, 13.12], [2.26, 0.54, 10.79], [0.21, 2.63, 7.44], [4.79, 9.88, 12.45], [11.82, 8.82, 10.97], [1.53, 9.68, 10.51], [9.18, 0.92, 3.66], [11.12, 4.4, 9.41], [5.15, 12.45, 9.98], [13.97, 11.93, 10.65], [4.84, 3.53, 10.67], [10.5, 1.53, 12.67], [2.26, 11.42, 3.58], [11.2, 12.67, 5.39], [10.91, 7.76, 7.7], [7.15, 6.42, 12.12], [2.71, 12.62, 0.39], [0.07, 8.15, 3.46], [6.99, 5.79, 4.29], [3.56, 0.8, 7.57], [2.79, 11.2, 7.46], [12.33, 1.46, 4.51], [10.12, 9.02, 4.31], [2.48, 7.65, 6.62], [2.34, 2.71, 13.82], [10.37, 5.45, 12.92], [10.33, 8.68, 0.48], [4.93, 2.22, 3.96], [13.55, 9.93, 6.87]]}}, "density": {"method": "The volume that VASP's r²SCAN+rVV10 gave after the learned potential's quench.", "known_error": "It was about 4% under the measured density in 32 chalcogenide glasses and films.", "g_per_cm3": 4.36}, "thermal_conductivity": {"method": "Calculated by the harmonic theory of Allen and Feldman, in r²SCAN+rVV10 without spin, by our plane-wave PAW DFT code. That relaxed the cell's atoms again at its volume, to 0.003 eV/Å, and found its force constants by perturbation theory, at 300 eV and Γ. They were interpolated to 4×4×4 wavevectors, with the long-ranged forces of the Born charges. A mode's diffusivity sums its couplings to the others by the heat flux, and we gave that sum's delta function a Gaussian's standard deviation of 0.45 meV, which is four spacings of the lower half of the modes. The modes have Bose–Einstein statistics, and the structure is frozen at every temperature. Anharmonicity, the long free paths of sound waves, any electrons' heat and a film's interfaces are left out.", "known_error": "It usually reads low, and it failed its check on changes. For about 35 chalcogenide glasses and films at room temperature, it gave a median of about 0.75 of the measured value, and 0.6 to 1.15 for eight in ten. Most bulk selenides read about 0.7, as did Ge₂Sb₂Te₅, the best-measured film, while one laboratory's films and two Te-rich glasses mostly read high. It followed the changes among bulk Ge–Ga–Se glasses, but among like tellurides it did worse than assuming none. Other temperatures are unchecked, and many such glasses soften or crystallise below 600 K.", "at_300_k_w_per_m_k": 0.167, "along_x_y_and_z_at_300_k_w_per_m_k": [0.159, 0.179, 0.164], "by_temperature_w_per_m_k": {"100 K": 0.147, "150 K": 0.158, "200 K": 0.163, "250 K": 0.166, "300 K": 0.167, "400 K": 0.169, "500 K": 0.169, "600 K": 0.17}}, "dielectric_response": {"method": "Perturbation theory in r²SCAN+rVV10 by our DFT code, on one shifted k-point, with the ions' part from the harmonic modes at Γ. One soft mode can dominate that part in a cell.", "known_error": "These weren't checked against measurements, and defect levels in a quenched cell's gap can inflate them. In 99 chalcogenide cells the electronic constant was a median 6% above that of a method in VASP, and the static one 9%. In this cell, the program warned that the k-points may be too few for this response.", "electronic_dielectric_constant": 6.44, "static_dielectric_constant": 12.9, "mean_born_charges_e": {"Ge": 2.54, "In": 2.81, "S": -1.7, "Se": -1.29}}, "run_times": ["r²SCAN+rVV10 relaxation, perturbation theory with a field and Allen–Feldman sums in our DFT code (100 atoms): 1,035 s on 16 vCPUs (AMD EPYC)."]}